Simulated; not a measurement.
{"film": "amorphous SnO₂", "guest": "Be", "charge": "+2", "method": "Plane-wave PAW DFT in our DFT code, at Γ, in fixed periodic cells with one added atom of the guest. Many starts were proposed by a learned potential, and r²SCAN found every structure here, with a cutoff of 330 eV, coarse grids and a held total spin. Energies are single points at those structures, with a free spin and the program's search for lower electronic states, in r²SCAN, r²SCAN+rVV10 and PBEsol at 570 eV, and in HSE06 and DD-PBE0 at 510 eV. (The cutoffs are smooth, and the program's warnings quote their upper ends, 10% higher.) Another method may prefer another site, spin or path than r²SCAN's. DD-PBE0 is PBE0 with 1/ε∞ of exact exchange, here 0.23. A full shell with a wide gap was tested for a magnetic state only in r²SCAN. There is no spin–orbit coupling, and no thermal or zero-point term. A cell's highest filled and lowest empty Kohn–Sham levels are given where they lie at the guest, shifted for its images, which can put them outside the gap.", "cells": "The film is modelled by 6 periodic cells, with no surface, which were chosen from 8 for a low energy and a wide gap. First the learned potential PET-MAD-S 1.6 quenched them from the melt at a median rate of about 60 K/ps, with springs to keep hot anions from pairing. r²SCAN, in an earlier build of our DFT code, then aged each by keeping whichever of over 100 local disturbances lowered it, and r²SCAN+rVV10 relaxed it to zero stress. This record uses 2 of them.", "check_against_measurements": "This film and charge haven't been checked. In the method's main check, which it missed, singly charged ions' barriers in SiO₂ and As₂Se₃ were about a quarter too low. Six looser comparisons were from 56% too low to 31% too high, and four disputed or doubtful measurements were missed by factors of 2 to 9.", "known_errors": "Cells' barriers scatter by a median 21% of their mean. A missed chain leaves a barrier too high, and a missed site too low. Searched twice as hard from another seed, 11 barriers under 2.8 eV moved by a mean of 7% (37% at worst). Higher ones are usually too high: 11 moved by a mean of 12% (39% at worst), mostly downwards. The RPA, at r²SCAN's structures, differed from 113 full shells' barriers by a mean of 4%, and VASP's r²SCAN from 14 barriers by 1%. In cells four times as large, 9 barriers at charge +1 moved by a mean of 1.4%, and 3 other saddles weren't found again. Real films have rarer and deeper traps, and other defects, than a few small cells do.", "film_alone": {"atoms_in_a_cell": {"O": 70, "Sn": 35}, "density_g_per_cm3": 6.86, "r²SCAN_permittivity_at_Γ_as_a_median_of_three_cells": {"static": 14.66, "optical": 4.26}, "gap_at_Γ_eV": {"r²SCAN": 1.22, "r²SCAN+rVV10": 1.19, "PBEsol": 0.62, "HSE06": 2.26, "DD-PBE0": 2.8}}, "definitions": "A cell's barrier is the highest top on the lowest chain of hops found that takes the guest from its lowest site to a site at least 10 Å away, and counts from the lowest site. The search, in r²SCAN, pulled the guest from the low sites in many directions, ran elastic bands between some of them, converged the saddles that mattered, and relaxed to both sides of each. The other methods were run only at the first site and r²SCAN's one or two highest tops, so they can miss their own highest. It's that atom's own barrier, with no field and no other defect. The charge is the whole cell's, and the barrier has no correction for its images. The film's strain energy is that of its atoms as they stand, with the guest taken away, over the untouched film. Its lasting change compares the last site with the first, each emptied and relaxed. Two of the film's atoms count as bonded up to 0.33 Å over their covalent radii's sum, unless both are Si, Ge, B or P and they share two or more N, O or C neighbours. A bond is listed as broken or made only if their distance also changes by over 0.5 Å, and a metal's contacts with metals, Si or Ge aren't listed.", "this_charge's_mean_energy_over_the_stablest_at_mid-gap_eV": {"r²SCAN": 0.0, "HSE06": 0.0}, "mean_barrier_eV": {"r²SCAN": 2.12, "r²SCAN+rVV10": 2.12, "PBEsol": 2.01, "HSE06": 2.13, "DD-PBE0": 2.12}, "methods_spread_percent_of_r²SCAN's": 6, "methods_agree_on_the_cells'_order": true, "rates": {"about": "log₁₀ of the rate a second of such a move, from each method's mean barrier, with an assumed prefactor of 10¹³ a second, no field, and the film and the charge unchanged. An error of 0.2 eV is 1.5 powers of ten at 400 °C.", "100 °C": {"r²SCAN": -15.6, "r²SCAN+rVV10": -15.6, "PBEsol": -14.1, "HSE06": -15.8, "DD-PBE0": -15.6, "r²SCAN's_slowest_and_fastest_cells": [-16.9, -14.4]}, "400 °C": {"r²SCAN": -2.9, "r²SCAN+rVV10": -2.9, "PBEsol": -2.0, "HSE06": -2.9, "DD-PBE0": -2.9, "r²SCAN's_slowest_and_fastest_cells": [-3.6, -2.2]}}, "by_cell": {"cell 1": {"search": "5 paths that a learned potential proposed, 390 pulls and 18 bands met 159 sites and 49 converged saddles, in 12,319 force calls, of which the last 3,966 gained little or nothing.", "barrier_eV": {"r²SCAN": 2.03, "r²SCAN+rVV10": 2.01, "PBEsol": 1.87, "HSE06": 2.12, "DD-PBE0": 2.09}, "r²SCAN": {"lowest_site": {"film's_bonds_changed": {"broken": {"Sn–O": 1}, "made": {"Sn–O": 1}}, "neighbours_Å": "O 1.55, O 1.63, O 1.65, O 1.72", "guest's_Bader_charge_e": 1.75, "cell's_moment_μB": 0, "film's_strain_energy_eV": 2.65, "atoms_within_3.6_Å_of_the_guest_xyz": "O -0.39 1.20 0.91; O -0.50 -1.52 0.30; O 1.58 -0.37 0.29; O -0.78 0.15 -1.53; Sn 1.35 -2.40 -0.10; Sn -1.78 -1.69 -1.42; O 1.12 -1.61 -2.07; Sn 0.83 0.33 -2.79; Sn 0.45 1.15 2.78; Sn -1.73 2.56 0.32; Sn -1.69 -1.82 2.08; Sn 3.11 0.92 0.17; O -3.10 0.95 -0.27; O -0.61 -0.52 3.23; O 2.70 0.96 -1.87; O -2.93 -1.90 0.37; O 0.60 2.33 -2.59; O 2.14 2.85 -0.01; O 2.49 1.52 2.09"}, "highest_top": {"distance_from_the_lowest_site_Å": 3.5, "film's_bonds_changed_since_then": {"broken": {"Sn–O": 5}, "made": {"Sn–O": 4}}, "neighbours_Å": "O 1.57, O 1.59, O 1.70, O 1.95", "guest's_Bader_charge_e": 1.76, "cell's_moment_μB": 0, "film's_strain_energy_eV": 3.99, "atoms_within_3.6_Å_of_the_guest_xyz": "O -1.24 0.79 0.54; O 1.54 -0.29 0.28; O 0.10 0.72 -1.54; O -0.60 -1.70 0.75; Sn 1.88 -0.31 -1.74; Sn -2.39 -0.88 0.50; O 0.24 -0.27 2.90; Sn 1.95 0.38 2.20; Sn -0.84 2.59 1.29; O 0.33 -1.44 -2.67; O -2.61 -0.60 -1.49; O 1.10 2.23 1.94; Sn -1.22 -0.07 -2.93; Sn 0.14 -2.36 2.61; O -0.27 3.54 -0.43"}, "hops": [{"top_eV": 1.89, "neighbours_at_the_top_Å": "O 1.51, O 1.61, O 1.81", "next_site_eV": 0.92, "neighbours_there_Å": "O 1.55, O 1.58, O 1.62", "guest_moves_Å": 2.6, "film's_largest_move_Å": 1.1, "lesser_sites_passed": 6}, {"top_eV": 1.47, "neighbours_at_the_top_Å": "O 1.55, O 1.65, O 1.72, O 1.95", "next_site_eV": 0.68, "neighbours_there_Å": "O 1.59, O 1.59, O 1.61, O 1.69", "guest_moves_Å": 1.5, "film's_largest_move_Å": 1.1, "lesser_sites_passed": 3}, {"top_eV": 2.03, "neighbours_at_the_top_Å": "O 1.57, O 1.59, O 1.70, O 1.95", "next_site_eV": 1.35, "neighbours_there_Å": "O 1.51, O 1.53, O 1.54", "guest_moves_Å": 1.8, "film's_largest_move_Å": 0.7}, {"top_eV": 1.99, "neighbours_at_the_top_Å": "O 1.50, O 1.60, O 1.66", "next_site_eV": 0.98, "neighbours_there_Å": "O 1.61, O 1.62, O 1.72, O 1.83", "guest_moves_Å": 2.2, "film's_largest_move_Å": 1.1, "lesser_sites_passed": 1}, {"top_eV": 1.92, "neighbours_at_the_top_Å": "O 1.55, O 1.59, O 1.77, O 2.01, O 2.14", "next_site_eV": 0.78, "neighbours_there_Å": "O 1.56, O 1.60, O 1.62, O 1.70", "guest_moves_Å": 5.1, "film's_largest_move_Å": 1.2, "lesser_sites_passed": 5}, {"top_eV": 1.34, "neighbours_at_the_top_Å": "O 1.49, O 1.52, O 1.63", "next_site_eV": 1.02, "neighbours_there_Å": "O 1.53, O 1.59, O 1.66, O 1.80", "guest_moves_Å": 1.6, "film's_largest_move_Å": 0.8, "lesser_sites_passed": 1}], "film's_bonds_changed_at_the_end": {"broken": {"Sn–O": 5}, "made": {"Sn–O": 4}}, "lasting_change_in_the_film_eV": 0.36}}, "cell 2": {"search": "12 paths that a learned potential proposed, 270 pulls and 9 bands met 175 sites and 63 converged saddles, in 11,242 force calls, of which the last 3,870 gained little or nothing.", "barrier_eV": {"r²SCAN": 2.22, "r²SCAN+rVV10": 2.22, "PBEsol": 2.14, "HSE06": 2.14, "DD-PBE0": 2.15}, "r²SCAN": {"lowest_site": {"film's_bonds_changed": {"broken": {"Sn–O": 20}, "made": {"Sn–O": 16}}, "neighbours_Å": "O 1.58, O 1.60, O 1.63, O 1.66", "guest's_Bader_charge_e": 1.76, "cell's_moment_μB": 0, "film's_strain_energy_eV": 2.68, "atoms_within_3.6_Å_of_the_guest_xyz": "O 1.13 1.03 -0.41; O -1.37 0.38 -0.72; O -0.23 -0.18 1.60; O 0.22 -1.51 -0.66; Sn -1.75 -1.67 -1.16; Sn -2.06 0.62 1.85; Sn 2.80 -0.13 -0.60; O 2.66 -0.60 1.33; Sn 1.17 -1.63 2.29; O -1.87 2.37 0.86; Sn -1.94 2.30 -1.08; Sn 1.47 2.94 0.31; O -2.32 -2.39 0.67; O -0.09 3.21 -1.12; O 2.34 0.16 -2.52; O 0.33 2.88 1.95; Sn 1.18 1.85 -2.75"}, "highest_top": {"distance_from_the_lowest_site_Å": 0.5, "film's_bonds_changed_since_then": {"broken": {"Sn–O": 10}, "made": {"Sn–O": 10}}, "neighbours_Å": "O 1.54, O 1.54, O 1.61, O 2.04", "guest's_Bader_charge_e": 1.76, "cell's_moment_μB": 0, "film's_strain_energy_eV": 3.45, "atoms_within_3.6_Å_of_the_guest_xyz": "O -1.51 0.04 -0.28; O 0.89 0.90 -0.88; O 1.09 -0.65 0.99; O 0.10 -1.77 -1.02; Sn 2.22 -0.83 -0.73; O 0.26 1.89 1.69; Sn -0.01 -2.04 1.97; Sn -1.96 -1.82 -1.10; Sn -2.15 1.85 -0.71; Sn 1.25 2.79 0.20; O -1.55 -0.85 2.71; O -0.58 3.17 -0.71; O -1.77 -2.73 0.70; O -2.43 2.02 1.23; Sn 1.29 1.44 -2.89; O 2.22 -0.41 -2.68"}, "hops": [{"top_eV": 2.22, "neighbours_at_the_top_Å": "O 1.54, O 1.54, O 1.61, O 2.04", "next_site_eV": 0.65, "neighbours_there_Å": "O 1.50, O 1.59, O 1.64", "guest_moves_Å": 1.5, "film's_largest_move_Å": 1.4, "lesser_sites_passed": 5}, {"top_eV": 1.41, "neighbours_at_the_top_Å": "O 1.51, O 1.60, O 1.72, O 2.22", "next_site_eV": 0.38, "neighbours_there_Å": "O 1.57, O 1.61, O 1.62, O 1.62", "guest_moves_Å": 2.3, "film's_largest_move_Å": 1.0, "lesser_sites_passed": 3}, {"top_eV": 2.07, "neighbours_at_the_top_Å": "O 1.51, O 1.57, O 1.58", "next_site_eV": 1.35, "neighbours_there_Å": "O 1.56, O 1.58, O 1.62", "guest_moves_Å": 2.6, "film's_largest_move_Å": 1.3, "lesser_sites_passed": 3}, {"top_eV": 2.15, "neighbours_at_the_top_Å": "O 1.58, O 1.60, O 1.89, O 2.07", "next_site_eV": 1.25, "neighbours_there_Å": "O 1.50, O 1.67, O 1.68, O 1.69", "guest_moves_Å": 2.8, "film's_largest_move_Å": 0.7, "lesser_sites_passed": 2}, {"top_eV": 1.91, "neighbours_at_the_top_Å": "O 1.58, O 1.60, O 1.63", "next_site_eV": 0.1, "neighbours_there_Å": "O 1.57, O 1.58, O 1.65, O 1.78", "guest_moves_Å": 4.0, "film's_largest_move_Å": 1.1, "lesser_sites_passed": 5}, {"top_eV": 1.67, "neighbours_at_the_top_Å": "O 1.55, O 1.55, O 1.63, O 2.12", "next_site_eV": 1.03, "neighbours_there_Å": "O 1.58, O 1.62, O 1.62, O 1.68", "guest_moves_Å": 2.0, "film's_largest_move_Å": 1.0}], "film's_bonds_changed_at_the_end": {"broken": {"Sn–O": 21}, "made": {"Sn–O": 17}}, "lasting_change_in_the_film_eV": -0.42}}}, "run_times": ["further relaxations at one charge, in r²SCAN at the searches' cutoff, in our DFT code, 2 runs (106 atoms): 52 to 66 s each on one H100.", "a stretch of the search for hops, in r²SCAN at the searches' cutoff, in our DFT code, 4 runs (106 atoms): 308 to 879 s each on one H100.", "searches for saddles and their ends with a learned potential, and not DFT, 4 runs (106 atoms): 284 to 536 s each on one shared H100.", "saddles from proposed paths, in r²SCAN at the searches' cutoff, in our DFT code, 2 runs (106 atoms): 80 to 215 s each on one H100.", "bands that could complete a lower chain, in r²SCAN at the searches' cutoff, in our DFT code (106 atoms): 27 s on one H100.", "single points in r²SCAN, with the search for lower states, in our DFT code, 8 runs (105 to 106 atoms): 56 to 928 s each on 8 vCPUs (AMD EPYC 9755).", "single points in r²SCAN, then r²SCAN+rVV10, then PBEsol, with the search for lower states, in our DFT code, 6 runs (106 atoms): 147 to 214 s each on 8 vCPUs (AMD EPYC 9755).", "single points in HSE06, then DD-PBE0, with the search for lower states, in our DFT code, 6 runs (106 atoms): 26 to 46 s each on one H100.", "relaxations of the film with the guest taken out, in r²SCAN at the searches' cutoff, in our DFT code, 2 runs (105 atoms): 210 to 480 s each on 4 vCPUs (AMD EPYC 9755)."]}